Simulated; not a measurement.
{"material": "GaN with Y on 33.3% of the cation sites, as a (0001) film at -1% biaxial strain", "series": ["GaN with 16 X on cation sites, in a cell of 48 formula units, as a film at -1% strain: the element X changes", "GaN with n Y on cation sites, in a cell of 48 formula units, as a film at -1% strain: the number n changes", "GaN with 16 Y on cation sites, in a cell of 48 formula units, as a film: the strain changes"], "method": "Plane-wave PAW DFT in our DFT code, with static nuclei, in a neutral periodic cell of 48 formula units, Ga32Y16N48. Structures were searched with the learned potential PET-MAD, which also proposed the steps, and relaxed on r²SCAN+rVV10's forces at the k-point (¼, ¼, ¼). Values in r²SCAN, PBEsol and LDA are each relaxed again in that functional, on its own lattice, and HSE06's are single points on the r²SCAN+rVV10 structures. Energies, gaps and charges are taken on four k-points that include Γ, after a search for lower electronic states, which also tries spin in the main method, and in the others if the gap is narrow. A gap is between the last filled and the first empty level there, a defect's included. The smooth cutoff is centred at 570 eV, or 510 eV in HSE06. The film is a bulk cell with no surfaces, whose plane is held at this strain from the same composition's stress-free wurtzite phase (positive is tensile). Its height is free. The cations are in one fixed quasi-random arrangement. Coordinations are Hoppe's effective ones, with their weighted bond lengths. The dopants' and vacancies' sites aren't searched again in the reversed state, so it can differ in energy. Uniform reversal is a climbing elastic band on which the columns of atoms along c are held in step. The atoms are otherwise free. A barrier is its top over the starting state. That top wasn't tested for a second unstable direction, so a lower way may lie beside it. The polarisation is half the charge that a reversal moves along c, by Berry phases. Those phases, and the images' and the reversed state's energies, are at (¼, ¼, ¼). The steepest slope is the field along c at which the band's own path would run downhill throughout. Nothing is relaxed in a field, so it only estimates the intrinsic coercive field. Real films switch by nuclei and moving walls, at lower fields. The free path holds no atoms, and its barrier depends on the cell's size. It was searched with PET-MAD, on which its way between the saddles rests. The other methods have only the saddle that is highest in the main one.", "known_errors": ["The checks against measurements give mean differences, for r²SCAN+rVV10 unless another method is named. Our marks were set beforehand. A value's is in brackets, and changes between compositions or stresses have to be within 50% of their size, with 80% going the right way.", "The polarisation, against the remanent one of AlScN, AlBN, AlYN, AlGdN, GaScN and ZnMgO films: 7% off on 15 values (mark 10%); the changes are 37% off; 6 of 6 go the right way. This met our marks.", "The steepest slope of a uniform reversal's energy against its polarisation, in stress-free cells, against alloy films' coercive fields: 4.0 times as large on 9 values (mark 50%). This missed our marks. In clamped AlScN it's 6 times. Films switch by nuclei and moving walls.", "That slope's relative changes, against those of coercive fields: the changes are 39% off; 12 of 14 go the right way. This met our marks.", "Barriers have no measured values. Other dopants weren't checked, nor the effects of vacancies.", "VASP's r²SCAN+rVV10 differs by 1% on 6 barriers (of 228 meV per formula unit on average).", "In undoped crystals, on 24 barriers (of 409 meV per formula unit on average), the differences from the RPA are 3% for r²SCAN+rVV10, 4% for r²SCAN, 8% for PBEsol, 4% for LDA and 2% for HSE06.", "The free path is searched twice, the second time harder, and the lower sound one is kept. ", "Our DFT code warns that the Berry phases' mesh is coarse, but 2×2×4 k-points changed 7 polarisations by 0.2% at most.", "Another quasi-random arrangement of the dopants changed 12 uniform barriers by 4% on average, and 19 meV per formula unit at most."], "starting_state": {"r²SCAN+rVV10": {"a_A": 3.364, "c_A": 5.356, "c_over_a": 1.592, "mean_u": 0.3848, "least_and_most_buckling_of_a_column_A": [0.36, 0.77], "volume_per_cation_site_A3": 26.24, "by_element": {"Ga": {"coordination": 4.0, "bond_A": 1.967, "bader_charge_e": 1.62}, "Y": {"coordination": 4.0, "bond_A": 2.224, "bader_charge_e": 1.97}, "N": {"coordination": 3.6, "bond_A": 2.014, "bader_charge_e": -1.74}}, "mean_stress_in_the_plane_GPa": -2.3}, "gap_eV": {"r²SCAN+rVV10": 2.29, "HSE06": 3.12}}, "uniform_reversal": {"by the layered hexagonal structure": {"motion": "Each buckled layer flattens, and buckles the other way.", "barrier_meV_per_formula_unit": {"r²SCAN+rVV10": 368.0, "r²SCAN": 358.7, "PBEsol": 346.4, "LDA": 365.4, "HSE06": 362.9}, "polarisation_uC_per_cm2": {"r²SCAN+rVV10": 111.6, "r²SCAN": 111.3, "PBEsol": 111.6, "LDA": 113.6}, "steepest_slope_as_a_field_there_and_back_MV_per_cm": {"r²SCAN+rVV10": [30.6, 31.2], "r²SCAN": [30.8, 31.4], "PBEsol": [28.8, 29.6], "LDA": [30.7, 31.9]}, "reversed_state's_energy_meV_per_formula_unit": {"r²SCAN+rVV10": 0.7, "r²SCAN": 1.1, "PBEsol": 0.8, "LDA": 0.6}, "r²SCAN+rVV10": {"anions'_mean_travel_against_the_cations_A": 1.23, "effective_charge_of_an_anion_over_that_travel_e": -2.97, "images": {"charge_switched_uC_per_cm2": [0.0, 1.2, 5.4, 19.3, 44.6, 76.8, 112.6, 150.7, 183.0, 206.8, 219.3, 222.6, 223.2], "energy_meV_per_formula_unit": [0.0, 2.0, 14.5, 69.4, 195.0, 320.7, 368.1, 314.3, 181.9, 61.2, 10.8, 1.5, 0.7], "largest_force_left_eV_per_A": 0.08}}, "top": {"r²SCAN+rVV10": {"a_A": 3.364, "c_A": 5.342, "c_over_a": 1.588, "mean_u": 0.5009, "least_and_most_buckling_of_a_column_A": [-0.03, 0.03], "volume_per_cation_site_A3": 26.17, "by_element": {"Ga": {"coordination": 3.2, "bond_A": 1.878, "bader_charge_e": 1.61}, "Y": {"coordination": 4.0, "bond_A": 2.199, "bader_charge_e": 1.98}, "N": {"coordination": 2.8, "bond_A": 1.923, "bader_charge_e": -1.74}}, "mean_stress_in_the_plane_GPa": -14.4}, "gap_eV": {"r²SCAN+rVV10": 1.88, "HSE06": 2.72}}}}, "lowest_free_path_found": {"search": "PET-MAD relaxed 10 paths, towards 1 reversed state. The one that was kept, by its r²SCAN+rVV10 top, began as the route by the layered hexagonal structure, taken by single columns. It has 17 high summits in PET-MAD, of which r²SCAN+rVV10 refined 2.", "barrier_meV_per_formula_unit": {"r²SCAN+rVV10": 52.3, "r²SCAN": 48.8, "PBEsol": 49.7, "LDA": 52.7, "HSE06": 47.9}, "r²SCAN+rVV10": {"barrier_eV_per_cell": 2.51, "barrier_over_the_lowest_uniform_one": 0.14, "columns_at_the_top": {"under a fifth of the way": 10, "on their way": 1, "over four fifths of the way": 13}}, "top": {"r²SCAN+rVV10": {"a_A": 3.364, "c_A": 5.422, "c_over_a": 1.612, "mean_u": 0.5071, "least_and_most_buckling_of_a_column_A": [-0.82, 0.77], "volume_per_cation_site_A3": 26.56, "by_element": {"Ga": {"coordination": 3.9, "bond_A": 1.957, "bader_charge_e": 1.61}, "Y": {"coordination": 4.1, "bond_A": 2.238, "bader_charge_e": 1.99}, "N": {"coordination": 3.5, "bond_A": 2.004, "bader_charge_e": -1.74}}, "mean_stress_in_the_plane_GPa": -2.8}, "gap_eV": {"r²SCAN+rVV10": 2.09, "HSE06": 2.9}}}, "changes": {"from": "GaN with Y on 33.3% of the cation sites, as a (0001) film at 0% biaxial strain", "the barrier to uniform reversal by the layered hexagonal structure, in meV per formula unit": {"r²SCAN+rVV10": 40.6, "r²SCAN": 35.9, "PBEsol": 40.4, "LDA": 43.6, "HSE06": 36.9, "methods_agree_on_the_sign": "yes"}, "the barrier on the lowest free path found, in meV per formula unit": {"r²SCAN+rVV10": 1.8, "r²SCAN": 3.2, "PBEsol": 1.4, "LDA": 0.5, "HSE06": 5.0, "methods_agree_on_the_sign": "too close to tell"}, "the polarisation that reverses by the layered hexagonal structure, in μC/cm²": {"r²SCAN+rVV10": 5.5, "r²SCAN": 5.3, "PBEsol": 5.5, "LDA": 5.8, "methods_agree_on_the_sign": "yes"}}, "r²SCAN+rVV10_structure_at_the_top_by_the_layered_hexagonal_structure": {"cell_A": [[10.091, 0.0, 0.0], [0.0, 11.652, 0.0], [0.0, 0.0, 10.684]], "fractional_positions": {"Ga": "0.0021 0.0322 0.9703; 0.1605 0.2557 0.9608; 0.9996 0.1558 0.2605; 0.9888 0.9998 0.4697; 0.1548 0.2537 0.4816; 0.9832 0.1721 0.6779; 0.1495 0.4172 0.7096; 0.0046 0.6854 0.2035; 0.1600 0.9268 0.2436; 0.9798 0.4984 0.4661; 0.9941 0.6690 0.7305; 0.1604 0.9254 0.7094; 0.3319 0.1646 0.2197; 0.4947 0.3939 0.2334; 0.5156 0.2443 0.4877; 0.3358 0.4923 0.9731; 0.5050 0.7275 0.9654; 0.5082 0.9220 0.2317; 0.5138 0.7474 0.4787; 0.5113 0.9104 0.7008; 0.8340 0.2508 0.9911; 0.6694 0.1554 0.2120; 0.6782 0.9951 0.4789; 0.8218 0.2456 0.4485; 0.6808 0.1631 0.7355; 0.8386 0.4151 0.7164; 0.6581 0.4983 0.9893; 0.8389 0.9279 0.2076; 0.6717 0.4984 0.4606; 0.8285 0.7491 0.4746; 0.6877 0.6720 0.7179; 0.8441 0.9237 0.7227", "Y": "0.1535 0.4033 0.2265; 0.9961 0.4935 0.9632; 0.1742 0.7701 0.9657; 0.1527 0.7510 0.4722; 0.3363 0.0016 0.9858; 0.5032 0.2557 0.9752; 0.3443 0.0107 0.4600; 0.3235 0.1702 0.7202; 0.5195 0.4184 0.7193; 0.3408 0.6597 0.2237; 0.3336 0.4805 0.4752; 0.3380 0.6686 0.7203; 0.6637 0.9916 0.9558; 0.8245 0.4123 0.2244; 0.8353 0.7605 0.9613; 0.6749 0.6720 0.2295", "N": "0.9928 0.9999 0.2476; 0.1679 0.2186 0.2588; 0.9872 0.1656 0.4734; 0.1307 0.4122 0.4434; 0.0031 0.0101 0.6940; 0.1343 0.2619 0.6859; 0.9981 0.1901 0.9668; 0.1852 0.4085 0.9967; 0.9903 0.5297 0.1959; 0.1624 0.7643 0.2250; 0.9721 0.6529 0.5016; 0.1538 0.9337 0.4433; 0.9959 0.5002 0.7387; 0.1500 0.7642 0.7120; 0.0105 0.6703 0.9356; 0.1447 0.9464 0.0109; 0.3433 0.0025 0.2303; 0.4981 0.2358 0.2049; 0.3376 0.1971 0.5005; 0.5312 0.4018 0.5026; 0.3355 0.9802 0.7156; 0.5225 0.2352 0.7536; 0.3123 0.1774 0.9402; 0.5001 0.4350 0.9438; 0.3427 0.4743 0.2549; 0.5007 0.7703 0.2521; 0.3482 0.6700 0.4736; 0.5241 0.9101 0.4945; 0.3131 0.4843 0.6939; 0.5299 0.7473 0.6934; 0.3428 0.6501 0.9722; 0.4880 0.8790 0.9396; 0.6693 0.9937 0.2069; 0.8349 0.2271 0.2421; 0.6630 0.1541 0.4455; 0.8274 0.4103 0.4483; 0.6740 0.0015 0.7288; 0.8255 0.2549 0.6986; 0.6859 0.1657 0.0023; 0.8069 0.4071 0.9945; 0.6353 0.4890 0.2355; 0.8530 0.7721 0.1982; 0.6744 0.6623 0.4494; 0.8343 0.9098 0.4946; 0.7004 0.5164 0.7141; 0.8375 0.7605 0.7401; 0.6611 0.6547 0.9974; 0.8612 0.9417 0.9375"}}, "run_times": ["one route's r²SCAN+rVV10 relaxations and elastic bands in our DFT code, with starts and steps from PET-MAD (96 atoms): 1,272 s on 8 vCPUs (Intel Xeon).", "a search for paths with PET-MAD, and its r²SCAN+rVV10 saddles in our DFT code, 2 runs (96 atoms): 3,297 to 3,733 s each on 16 vCPUs (Intel Xeon).", "r²SCAN+rVV10 single points in our DFT code, with a search for lower electronic states and Bader charges (96 atoms): 1,064 s on 8 vCPUs (Intel Xeon).", "the phases, bands and saddle relaxed again in r²SCAN, in our DFT code, with steps from PET-MAD (96 atoms): 838 s on 8 vCPUs (Intel Xeon).", "r²SCAN single points in our DFT code, with a search for lower electronic states (96 atoms): 466 s on 8 vCPUs (Intel Xeon).", "the phases, bands and saddle relaxed again in PBEsol, in our DFT code, with steps from PET-MAD (96 atoms): 768 s on 8 vCPUs (Intel Xeon).", "PBEsol single points in our DFT code, with a search for lower electronic states (96 atoms): 149 s on 8 vCPUs (Intel Xeon).", "the phases, bands and saddle relaxed again in LDA, in our DFT code, with steps from PET-MAD (96 atoms): 747 s on 8 vCPUs (Intel Xeon).", "LDA single points in our DFT code, with a search for lower electronic states (96 atoms): 86 s on 8 vCPUs (Intel Xeon).", "HSE06 single points in our DFT code, with a search for lower electronic states (96 atoms): 3,045 s on 16 vCPUs (Intel Xeon).", "r²SCAN+rVV10 single points in our DFT code, with a search for lower electronic states and Berry phases (96 atoms): 2,660 s on 8 vCPUs (Intel Xeon).", "r²SCAN single points in our DFT code, with a search for lower electronic states and Berry phases (96 atoms): 966 s on 8 vCPUs (Intel Xeon).", "PBEsol single points in our DFT code, with a search for lower electronic states and Berry phases (96 atoms): 296 s on 8 vCPUs (Intel Xeon).", "LDA single points in our DFT code, with a search for lower electronic states and Berry phases (96 atoms): 201 s on 8 vCPUs (AMD EPYC 9755)."]}